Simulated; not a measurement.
{"formula": "V4Ru5In", "space_group": "P4/mmm", "property": "orbital make-up of the electronic states", "method": {"name": "r²SCAN, with Löwdin's projections of the states", "program": "our DFT code", "known_error": "In our tests on 61 crystals, our DFT code and VASP agreed within 0.05 eV on a centre and 1 point on a share nine times in ten, but another choice of orbitals often changes a share by 10 to 60% of itself, and typically moves a centre by 0.1 eV, or by 0.3 for an early metal's d and 0.7 for a metal's p."}, "notes": ["Our DFT code projects the states on free atoms' orbitals, made orthogonal by Löwdin's method, and our own script averages over energy, so counts and shares are approximate.", "A shell's centre is the mean energy of the middle 80% of its filled states, over all its element's atoms, and its marks are the means around their 10% and 90% points. Its count includes its share of the bonds, so a formally empty shell has one too.", "Energies are from the Fermi level, and states are counted down to −12 eV, or −17 for V 3d, In 5s and In 5p. A shell may have gaps between its marks, so its centre is a mean and needn't be a level. Weight in a distant band can pull a mark far out, and the centre too.", "Densities of states are of both spins, and are converged to about 5%, except beside narrow peaks and in dips. Those at the Fermi level are averaged over about 0.1 eV, so beside a steep edge they take in its tail.", "The rest of the states lies in shells that aren't named, such as most elements' outer s, or in no orbital, as between the atoms. Most metals' empty p shells aren't projected on, so their neighbours' counts and shares take in part of that weight.", "These states are calculated without spin–orbit coupling, which would split In 5p.", "The remaining notes are on the crystal's structure and ground state.", "r²SCAN can give a metal moments that are too large, or that the real one lacks, and can choose the wrong order."], "caution": "The crystal's structure or ground state is in some doubt; see the notes after the results.", "values": {"filled_shells": {"V 3d": {"electrons_per_atom": 3.8, "centre_eV": -2.9, "lower_mark_eV": -5.0, "upper_mark_eV": -0.5}, "Ru 4d": {"electrons_per_atom": 7.3, "centre_eV": -3.42, "lower_mark_eV": -5.2, "upper_mark_eV": -1.6}, "In 5s": {"electrons_per_atom": 1.0, "centre_eV": -7.08, "lower_mark_eV": -9.7, "upper_mark_eV": -3.1}, "In 5p": {"electrons_per_atom": 2.2, "centre_eV": -4.14, "lower_mark_eV": -8.0, "upper_mark_eV": -1.2}}, "states_at_the_fermi_level_per_eV_per_atom": 0.85, "mean_states_per_eV_per_atom_in_ranges_from_the_fermi_level": {"−1.5 to 0 eV": 0.49, "−0.3 to 0 eV": 0.68, "0 to 0.3 eV": 1.14, "0 to 1.5 eV": 1.65}, "shares_at_the_fermi_level_percent": {"V 3d": 62, "Ru 4d": 33, "In 5p": 2, "the rest": 4}, "states_at_the_fermi_level_per_eV_per_atom_of_its_element": {"V 3d": 1.31, "Ru 4d": 0.55, "In 5s": 0.016, "In 5p": 0.15}}, "structure": {"cell": {"a": 3.004, "c": 15.581}, "sites": [["V", "2g", 0, 0, 0.0962], ["V", "2g", 0, 0, 0.2907], ["Ru", "1c", 0.5, 0.5, 0], ["Ru", "2h", 0.5, 0.5, 0.1887], ["Ru", "2h", 0.5, 0.5, 0.3754], ["In", "1b", 0, 0, 0.5]], "relaxed_in": "r²SCAN", "starting_structure": "a calculated one from the Alexandria database"}, "ground_state": {"method": "r²SCAN", "program": "our DFT code", "energy_above_hull_meV_per_atom": 6, "magnetic_order": "ferromagnetic", "kind_of_order_is_decided_in_this_method": false}, "notes_on_the_results": {"notes": ["Within 1.5 eV of the Fermi level the density of states, per eV and atom and averaged over about 0.1 eV, is highest (2.10) at +0.75 eV. Within 1.5 eV of the Fermi level it is lowest (0.26) at −0.80 eV.", "The remaining notes are on the crystal's structure and ground state.", "The magnetic order is undecided, since the lowest states are too close to rank with confidence."]}, "run_times": {"this_property": ["Our DFT code, r²SCAN single point with density of states (10 atoms, 432 k-points, 2,420-point k-mesh for the density of states, spin-polarised): 47 s on 16 vCPUs (AMD EPYC)."]}}